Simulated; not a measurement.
{"formula": "K2Ga2Sn", "space_group": "I4/mmm", "property": "plasma frequency and Fermi velocity", "method": {"name": "r²SCAN", "program": "The DFT code and BoltzTraP2 26.3.1", "known_error": "In our tests on 28 metals, its plasma frequencies missed the measured ones by 13% in the median and were mostly too high, most of all in the magnets Fe and FeSn, at 1.7 and 2.6 times the measured."}, "notes": ["BoltzTraP2 interpolated the bands from 1183 irreducible k-points. The sums over the Fermi surface are at 300 K, without spin–orbit coupling. The plasma frequency is Drude's, unscreened. All electrons are taken to have one mean free path λ, which isn't calculated. Correlations that make electrons heavier are left out."], "values": {"plasma_frequency_eV": 1.8, "rms_fermi_velocity_1e5_m_per_s": 4.13, "resistivity_times_mean_free_path_1e-16_ohm_m2": 67.0, "lowest_plasma_frequency_eV": 1.41, "highest_plasma_frequency_eV": 2.39, "resistivity_times_mean_free_path_along_best_axis_1e-16_ohm_m2": 43.7, "resistivity_times_mean_free_path_along_worst_axis_1e-16_ohm_m2": 91.1}, "structure": {"cell": {"a": 6.059, "c": 17.219}, "sites": [["K", "4d", 0, 0.5, 0.25], ["K", "4e", 0, 0, 0.4008], ["Ga", "8i", 0.2965, 0, 0], ["Sn", "4e", 0, 0, 0.1339]], "relaxed_in": "r²SCAN", "starting_structure": "a calculated one, made by putting other elements into a structure from the Materials Project or the Crystallography Open Database and relaxing it with the learned potential PET-OMat"}, "ground_state": {"method": "r²SCAN", "program": "dft", "energy_above_hull_meV_per_atom": 90, "magnetic_order": "none"}, "notes_on_the_results": {"notes": ["The plasma frequency is 1.41 eV in the ab plane and 2.39 along c, with a root mean square of 1.80. On their own k-mesh, these sums have 0.23 states per eV and atom at the Fermi level.", "The resistivity times λ is 91.1 × 10⁻¹⁶ Ω m² in the ab plane and 43.7 along c, with a harmonic mean of 67.0."]}, "run_times": {"this_property": ["r²SCAN single point with band energies (10 atoms, 147 k-points, bands at 30 k-points): 26 s on 4 vCPUs (Intel Xeon).", "r²SCAN single point with band energies, 8 runs (10 atoms, 147 k-points): from 6 s (bands at 84 k-points) to 57 s (bands at 1,183 k-points) on 16 vCPUs, summing to 4.0 min.", "BoltzTraP2, band interpolation and Boltzmann transport, 5 runs (10 atoms, 4 bands): from 2 s (30 irreducible k-points) to 8 s (1,183 irreducible k-points) on 4 vCPUs (AMD EPYC), summing to 20 s.", "Together these used 67 vCPU-minutes."]}}